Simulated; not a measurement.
{"formula": "Sr3UO6", "space_group": "P2_1/c", "property": "refractive index and optical absorption", "method": {"name": "r²SCAN by independent particles, moved to HSE06's gap, without excitons, local fields, phonons or spin–orbit coupling", "program": "dft", "known_error": "In our tests on 54 crystals with direct gaps over 1.2 eV, it missed the refractive index measured below the gap by 3% on average, while Abbe numbers were about a quarter too high, and absorption near the edge was often only half the measured."}, "notes": ["The onsets share the error of HSE06's gap. In our three tests on gaps that end in an empty f level, HSE06 without spin–orbit coupling lay 0 to 1.1 eV above the measured optical gap.", "The remaining notes are on the crystal's structure and ground state.", "A real form can lie above another if it is made at high pressure or temperature. DFT can also misrank two forms, as r²SCAN puts rutile above anatase, and hcp Co above bcc.", "Where empty 5f levels set the gap, that in r²SCAN can be far narrower than a hybrid functional's, and we haven't tested it against measurement.", "With spin–orbit coupling a gap in r²SCAN is usually too narrow, so it needn't be nearer the real one than the gap without."], "caution": "Some of these results are doubtful; see the notes after them.", "structure": {"cell": {"a": 6.007, "b": 6.238, "c": 10.477, "beta": 124.59}, "sites": [["Sr", "2a", 0, 0, 0], ["Sr", "4e", 0.2288, 0.0508, 0.744], ["U", "2d", 0.5, 0, 0.5], ["O", "4e", 0.1671, 0.1768, 0.4487], ["O", "4e", 0.2505, 0.7264, 0.4243], ["O", "4e", 0.3935, 0.061, 0.2749]], "relaxed_in": "r²SCAN", "starting_structure": "a measured one from the Crystallography Open Database"}, "values": {"refractive_index_at_long_wavelengths": 1.9, "electronic_permittivity": 3.6, "refractive_index_at_589_nm": 1.93, "refractive_index_at_589_nm_by_polarisation": {"at 19° from c": 1.92, "along b": 1.93, "at 16° from a": 1.94}, "birefringence_at_long_wavelengths": 0.024, "birefringence_at_589_nm": 0.025, "abbe_number": 35, "onset_of_direct_absorption_at_1_per_μm_eV": 4.31, "onset_above_band_gap_eV": 0.18, "onset_of_direct_absorption_at_10_per_μm_eV": 5.2, "direct_absorption_at_589_nm_per_μm": 0, "efficiency_of_an_ideal_solar_cell_0.5_μm_thick_by_direct_absorption_percent": 0.0}, "ground_state": {"method": "r²SCAN", "program": "dft", "energy_above_hull_meV_per_atom": 6, "magnetic_order": "none"}, "notes_on_the_results": {"notes": ["Every transition is moved up by 1.67 eV, which makes the least direct gap 4.17 eV, as in HSE06. The band gap in HSE06 is 4.13 eV, and without phonons nothing is absorbed between the two.", "The transition across r²SCAN's least direct gap, at Γ, is forbidden or nearly so: its Kane energy 2|p|²/m is under 0.01 eV. No transition at that point up to 3.0 eV higher has a mean Kane energy of 1 eV.", "Some polarisation reaches 1 per μm at 4.30 eV, and each has done so by 4.65 eV. But they don't all reach it at once until 5.06 eV.", "Up to 11 eV, the mean ε₂, smoothed, has peaks of 3.5 at 5.8 eV, 2.0 at 6.8 eV, 5.2 at 7.8 eV and 4.8 at 9.0 eV.", "With an empty 5f shell, the real absorption can begin far under HSE06's gap. UO₃'s begins about 1 eV under it (Wei et al., Chem. Sci. 16, 6744, 2025), and uranyl salts absorb from 2.5 eV (Skrodzki et al., Sci. Rep. 8, 11629, 2018), though our HSE06 gives UO₂F₂ a gap of 5.0 eV. If p, d or f levels of uranium form a band edge, spin–orbit coupling mixes them, which can brighten a weak or forbidden transition, though not one that parity forbids, and can shrink the spread between polarisations. r²SCAN misplaces the f levels of uranium, so the transitions from or to them are unreliable.", "Spin–orbit coupling, which is left out, narrows the least direct gap by 0.32 eV, and may move the onsets by as much.", "The remaining notes are on the crystal's structure and ground state.", "The crystal lies 6 meV per atom above another structure of this formula, one built by analogy with a form of Ca₃UO₆, in space group R-3."]}, "run_times": {"this_property": ["HSE06 single point with band energies (20 atoms, 36 k-points, bands at 6 k-points): 2.8 min on 16 vCPUs (AMD EPYC).", "r²SCAN single point with independent-particle optics, 2 runs (20 atoms, 60 k-points): 39 s (1 k-point for the optics, 88 empty bands) and 11 min (121 empty bands) on 4 vCPUs (AMD EPYC).", "Together these used 90 vCPU-minutes."]}}